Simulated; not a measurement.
{"step": "CH2CH(C)O* → CHCH(C)O* + H*", "face": "Rh(211)", "about": "Part of a network of reactions for the thermal atomic layer deposition of Rh on itself. The slab was cut from the crystal at rev-vdW-DF2's lattice (a = 3.811 Å), and is 8.4 Å thick, with its lowest 50% of atoms held. It has (111) terraces three atoms wide, between (100) steps. In rev-vdW-DF2's tests of this slab with Cl, CO and an adatom, a finer k-mesh than the energies' moved an energy of adsorption by up to 0.02 eV (1.3%), a wider cell (where the site was the same) by 0.006 eV (0.4%), and more held layers by 0.03 eV (1.7%), where the percentages are of those energies' mean size. The clean slab has no moment in rev-vdW-DF2, but r²SCAN+rVV10 has a magnetic state that is 2 meV an atom lower, which isn't used.", "method": "Plane-wave PAW DFT in our DFT code. rev-vdW-DF2 made the structures and vibrations, from starts that learned potentials proposed, and r²SCAN+rVV10, optB88-vdW and RPBE are single points on those structures. optB88-vdW is close kin to rev-vdW-DF2, so their agreement shows little, and RPBE has no dispersion, so it binds large fragments too weakly. A star marks what is adsorbed. Each fragment is alone in its cell on a clean face, where a film that grows is crowded and rough. Energies are electronic, with no zero-point energy unless they say so. The slab is Rh72, with its lowest 36 atoms held, in a cell of 1.07 nm² by 25 Å, with a dipole correction. Its k-mesh is 2×2 shifted for structures and 3×3 for energies, which are extrapolated from a Gaussian smearing of 0.2 eV. Each energy had a search for lower electronic states. rev-vdW-DF2's also tested for a magnet, and the other methods have spin only where it found one. Wavenumbers are with the slab held still, so by the reduced mass the stretch of a bond to one of its atoms is too low, by up to about half where that atom is much the lighter. Reactants and products are each at their lowest found, and apart, from runs that aren't among those timed here. Atoms count as bonded within 1.22 times the sum of their covalent radii plus 0.1 Å, and hollows of different stacking aren't told apart.", "search": "The learned potential PET-MAD began 18 scans and 40 guesses with the bonds half made, and refined the lowest, which it also tried at 24 other places. Another learned potential climbed from 32 copies of the lowest tops. DFT tried 3 of the lowest paths, and a lower one may exist. Moves between sites and conformers are taken to be faster than the step. One calculator jumped between all these structures, which is the likely cause of any warning on its trajectory's energy.", "known_errors": ["Against 15 barriers of small molecules on Ru, Rh, Ir and NiAl, derived from measurements (three are those of functionals that match molecular beams, one of them RPBE), the mean absolute error was 0.41 eV (46% of the mean size) in rev-vdW-DF2, 0.50 (55%) in r²SCAN+rVV10, 0.35 (39%) in optB88-vdW and 0.16 (18%) in RPBE. On average rev-vdW-DF2 put the 7 from the gas 0.56 eV (77%) too low, the 5 splittings on the surface 0.29 eV (31%) too low and the 3 recombinations 0.28 eV (22%) too high. In rev-vdW-DF2, 29 differences between them of over 0.2 eV (0.87 on average) were 58% off, and 86% had the right sign. So rev-vdW-DF2 missed our pass mark (0.2 eV and 25%, with differences under 50% off and 85% right in sign). RPBE met it. Trends between faces are barely tested. No measured case had a halogen, a precursor or a large ligand, or was on Mo or a silicide.", "A random 162 steps were searched again on PET-MAD alone, about three times as hard and from another seed. In rev-vdW-DF2 its top was over 0.1 eV lower (about 14% of a typical barrier) in 24, and that much higher in 11. Only 10 of the lower ones were converged saddles that lead to the products, and those were at most 0.5 eV lower.", "As a test of the program alone, VASP made r²SCAN+rVV10 single points on the same structures for 1099 steps of smaller fragments without spin. Its barriers differed from our DFT code's by a mean 0.004 eV (0.6% of their mean size), and by at most 0.03."], "outcome": "The top is a saddle that was converged on DFT's forces, with a negative curvature along its mode. DFT relaxations from its two sides gave the structures before and after it. Those could stop at 0.05 eV/Å, so either may be a shelf and no true minimum.", "top_above_the_reactants_eV": {"rev-vdW-DF2": 0.94, "r²SCAN+rVV10": 0.96, "optB88-vdW": 1.05, "RPBE": 1.1, "range": "0.16 eV, 16% of their mean size (0.11 eV without RPBE)"}, "reaction_energy_eV": {"rev-vdW-DF2": 0.21, "r²SCAN+rVV10": 0.17, "optB88-vdW": 0.27, "RPBE": 0.36, "range": "0.19 eV, 75% of their mean size (0.10 eV without RPBE)", "signs": "agree"}, "rates": {"about": "By transition-state theory, at kT/h over the highest in free energy of the top and the two sides, with no tunnelling, diffusion or count of equivalent paths. Where two fragments meet, a constant is per site, and is to be multiplied by both coverages. The adsorbate's atoms vibrate harmonically on a rigid slab, with imaginary modes and those under 50 cm⁻¹ raised to that, which understates the entropy of what is loosely bound.", "°C": [200, 300, 400], "forward": {"rev-vdW-DF2_zero_point_change_to_the_top_eV": -0.2, "rev-vdW-DF2_prefactor_over_the_top_at_300_°C_per_s": "8.4e+12", "log10_rate_constant_per_s": {"rev-vdW-DF2": [4.9, 6.4, 7.4], "r²SCAN+rVV10": [4.7, 6.2, 7.3], "optB88-vdW": [3.8, 5.5, 6.6], "RPBE": [3.2, 5.0, 6.2], "range": [1.7, 1.4, 1.2], "range_without_RPBE": [1.1, 0.9, 0.8]}}, "backward": {"rev-vdW-DF2_zero_point_change_to_the_top_eV": -0.05, "rev-vdW-DF2_prefactor_over_the_top_at_300_°C_per_s": "8.4e+12", "log10_rate_constant_per_s": {"rev-vdW-DF2": [5.6, 6.9, 7.8], "r²SCAN+rVV10": [5.0, 6.4, 7.4], "optB88-vdW": [5.1, 6.5, 7.5], "RPBE": [5.4, 6.8, 7.7], "range": [0.6, 0.5, 0.4], "range_without_RPBE": [0.6, 0.5, 0.4]}}}, "in_rev-vdW-DF2": {"apart": {"CH2CH(C)O*": "C to 3 Rh; C to 1 Rh; O to 1 Rh", "CHCH(C)O*": "C to 3 Rh; C to 2 Rh; O to 1 Rh", "H*": "H to 2 Rh"}, "along_the_path": {"before": {"eV_against_the_top_on_the_structures_mesh": -0.54, "parting_C4–H6_Å": 1.1, "bonded": "C to 3 Rh; C to 1 Rh; O to 1 Rh"}, "top": {"eV_against_the_top_on_the_structures_mesh": 0.0, "parting_C4–H6_Å": 1.48, "bonded": "C to 3 Rh; C to 2 Rh; H to 1 Rh; O to 1 Rh"}, "after": {"eV_against_the_top_on_the_structures_mesh": -0.53, "parting_C4–H6_Å": 3.03, "bonded": "C to 3 Rh; C to 2 Rh; H to 3 Rh; O to 1 Rh"}}, "at_the_top": {"bonds_to_the_slab_Å": {"C1–Rh(s)": [1.96, 1.97, 2.04], "C4–Rh(s)": [2.1, 2.16], "H6–Rh(s)": [1.79], "O7–Rh(s)": [1.95]}, "own_bonds_Å": {"C1–C2": 1.54, "C2–H3": 1.11, "C2–C4": 1.58, "C4–H5": 1.11, "C2–O7": 1.4}, "bader_charge_e": -0.84, "bader_charges_e": {"C1": -0.34, "C2": 0.57, "H3": 0.04, "C4": -0.26, "H5": 0.06, "H6": -0.0, "O7": -0.9}, "work_function_eV": {"clean": 5.15, "with_it": 5.1}, "d_band_centre_of_the_bonded_atoms_when_clean_eV": -1.78, "largest_move_of_a_slab_atom_Å": 0.2, "wavenumbers_cm-1": "805i 159 272 296 411 423 471 481 555 585 660 829 846 898 937 1080 1174 1229 1253 2859 2915", "structure_Å": "C1 0.00 0.00 0.21; C2 -1.05 -0.28 1.31; H3 -0.76 0.21 2.26; C4 -2.43 0.31 0.81; H5 -2.94 0.86 1.62; H6 -2.00 1.62 0.24; O7 -1.20 -1.65 1.56; Rh(s) -0.50 -0.92 -1.46; Rh(s) -0.11 1.76 -0.65; Rh(s) 1.90 -0.07 -0.53; Rh(s) -2.58 0.86 -1.27; Rh(s) -3.95 -0.91 0.03; Rh(s) -1.89 -2.67 0.04"}}, "run_times": ["a search for a fragment's poses with the learned potential PET-MAD (79 atoms): 458 s on 16 vCPUs (AMD EPYC).", "a search for a step's saddles with the learned potential PET-MAD (79 atoms): 576 s on 16 vCPUs (AMD EPYC).", "rev-vdW-DF2 search for a saddle and its ends in our DFT code, with the learned potential PET-MAD choosing the steps, 2 runs (79 atoms): 406 to 1,029 s each on 16 vCPUs (AMD EPYC).", "rev-vdW-DF2 relaxation of a slab in our DFT code (72 atoms): 34 s on 16 vCPUs (AMD EPYC).", "rev-vdW-DF2 single point on a slab in our DFT code, with a search for lower electronic states, 3 runs (72 to 79 atoms): 25 to 517 s each on 16 vCPUs (AMD EPYC, Intel Xeon).", "r²SCAN+rVV10 single point on a slab in our DFT code, with a search for lower electronic states, 2 runs (72 to 79 atoms): 122 to 152 s each on 16 vCPUs (AMD EPYC).", "optB88-vdW single point on a slab in our DFT code, with a search for lower electronic states, 2 runs (72 to 79 atoms): 38 to 67 s each on 16 vCPUs (AMD EPYC).", "RPBE single point on a slab in our DFT code, with a search for lower electronic states, 2 runs (72 to 79 atoms): 29 to 34 s each on 16 vCPUs (AMD EPYC).", "searches for saddles and their ends with a learned potential, and not DFT (79 atoms): 13 s on one shared H100.", "rev-vdW-DF2 force constants of an adsorbate by finite differences in our DFT code, 2 runs (79 atoms): 343 to 1,527 s each on 16 vCPUs (AMD EPYC, Intel Xeon)."]}